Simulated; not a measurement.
{"property": "charge levels of a point defect", "host": "β-Si₃N₄", "formula": "Si3N4", "space_group": "P6_3/m", "defect": "C on a site of N", "symbol": "C_N", "method": "The defects' values and the gaps are calculated by DFT, and not measured. The main ones are the hybrid HSE06's, with PBE0's and r²SCAN's beside them where those were obtained. The program is the DFT code, a plane-wave PAW code, at 420 eV, with one mean-value k-point in each supercell. In every functional the cell is held at r²SCAN's lattice, and the host's sites and the distances between them are r²SCAN's. At each charge r²SCAN relaxed many starts in the small cell (sites, bonds made or broken, spins and random moves), and the best of those in the main cell. HSE06 then relaxed the best few at the charges that might be stable, with further starts where a carrier might settle on one atom. PBE0, whose gap is wider, relaxed HSE06's lowest states again. Charged cells have Kumagai and Oba's correction (Phys. Rev. B 89, 195205), by our own code, with the static permittivity. Band edges are the perfect crystal's in the same functional, a hybrid's from a coarse mesh plus r²SCAN's change to a fine one, and they aren't shifted to the measured gap. As a check of the size, r²SCAN's lowest structures were relaxed again in the large cell. There is no spin–orbit coupling, dispersion term or vibrational energy. Each run's spin is collinear and fixed. Open shells with no net spin were tried only on dangling bonds in a covalent crystal, or where some moments had turned over by themselves. Holes on separate anions were mostly tried only with parallel spins, so their net spin is undecided.", "known_error": "Against 60 measured levels of pairs, most of them in Si and none a deep one in an oxide, this method's HSE06 missed by 0.09 eV on average and by at most 0.42, so close levels or spins may be in the wrong order, and 14 of the 60 came out metastable or at or beyond a band's edge. Against 18 measured binding energies HSE06 missed by 0.21 eV on average and by at most 0.74, nearly always binding too strongly. Other functionals' values weren't checked against measurements. Levels in wide-gap oxides and nitrides are probably less sure, since they move with the share of exact exchange. The large cell moved about 95% of r²SCAN's levels and bindings by 0.09 eV or less, though it tends to move a layered host's further. Searching 61 defects again, with three times the random moves, found a lower state in HSE06 for 5 of them, by 0.2 to 0.5 eV, and at 7 of 183 stable charges.", "definitions": "Each charge has the lowest sites, shape and spin that were found for it, so a level may join states on unlike sites. Levels are thermodynamic. Stable charges, structures and unlabelled values are HSE06's. A level at or just beyond an edge is of a localised state, and may lie inside the real gap, above all where HSE06's is too narrow. Another functional's values are for the same charges, from its own valence band, and may lie outside its own gap. They're left out where no such state was obtained in it, or its lowest isn't counted. A state isn't counted if a carrier has over 30% of its weight spread on the far half of the atoms, so shallow, hydrogen-like levels are missing, and such a donor or acceptor shows as charged across the gap. Nor is one in which the host breaks down at an extreme charge, by joining its anions with more holes than the parts bring or by further atoms leaving their sites, though most that have a milder charge's shape do count, as do most pairs with v_O at +2. Such states weren't searched in full. A state's energy is its cell's less the perfect cell's, with its electrons exchanged at the valence band's top and no reservoir for its atoms. Its nearest atoms are in Å from its middle. An atom's moment is the spin in its share of the cell, which can be a neighbour's dangling bond's. A small v is a vacancy.", "notes_with_values_in_HSE06_unless_they_name_another_method": [], "band_gap_eV": {"HSE06": 5.78, "PBE0": 6.54, "r2SCAN": 4.99}, "stable_charges_in_HSE06": [1, 0, -1], "charge_transition_levels": [{"transition": "(+1/0)", "above_valence_band_eV": {"HSE06": 1.13, "PBE0": 1.5, "r2SCAN": 0.3, "r2SCAN_in_the_large_cell": 0.31}, "below_conduction_band_in_HSE06_eV": 4.65}, {"transition": "(0/-1)", "above_valence_band_eV": {"HSE06": 2.06, "PBE0": 2.44, "r2SCAN": 1.51, "r2SCAN_in_the_large_cell": 1.52}, "below_conduction_band_in_HSE06_eV": 3.72}], "states": [{"method": "HSE06", "charge": 1, "stable_for_fermi_levels_eV": [0.0, 1.13], "net_spin_μB": 0, "structure": "One C lies 0.63 Å from a 3-fold site of N, with 1 N at 1.67 Å and 3 Si at 1.90 Å.", "energy_eV": {"HSE06": 135.381}, "of_which_Kumagai_Oba_correction_eV": 0.213, "nearest_atoms": ["C 0.00 0.00 0.00", "N 0.00 0.00 1.67", "Si 1.66 0.73 -0.57", "Si -0.20 -1.81 -0.57", "Si -1.46 1.08 -0.57"]}, {"method": "HSE06", "charge": 0, "stable_for_fermi_levels_eV": [1.13, 2.06], "net_spin_μB": 1, "structure": "One C lies on a 3-fold site of N, with 3 Si at 1.81 Å. Its largest moments, in μB, are 0.72 on C.", "energy_eV": {"HSE06": 136.507}, "of_which_Kumagai_Oba_correction_eV": 0, "nearest_atoms": ["C 0.00 0.00 0.00", "Si -1.46 1.08 0.00", "Si 1.66 0.72 0.00", "Si -0.20 -1.80 0.00"], "next_state_found": {"method": "HSE06", "higher_by_eV": {"HSE06": 0.07}, "net_spin_μB": 1, "structure": "One C lies on a 3-fold site of N, with 3 Si at 1.81 Å. Its largest moments, in μB, are 0.76 on C."}}, {"method": "HSE06", "charge": -1, "stable_for_fermi_levels_eV": [2.06, 5.78], "net_spin_μB": 0, "structure": "One C lies on a 3-fold site of N, with 3 Si at 1.73 to 1.74 Å.", "energy_eV": {"HSE06": 138.565}, "of_which_Kumagai_Oba_correction_eV": 0.215, "nearest_atoms": ["C 0.00 0.00 0.00", "Si -1.60 0.68 0.00", "Si 0.84 -0.48 -1.45", "Si 0.84 -0.48 1.45"]}, {"method": "HSE06", "charge": -2, "stable_for_fermi_levels_eV": null, "net_spin_μB": 1, "structure": "One C lies on a 3-fold site of N, with 3 Si at 1.73 to 1.75 Å. Its largest moments, in μB, are 0.25 on Si and 0.23 on Si.", "energy_eV": {"HSE06": 144.866}, "of_which_Kumagai_Oba_correction_eV": 0.806}, {"method": "HSE06", "charge": -3, "stable_for_fermi_levels_eV": null, "net_spin_μB": 0, "structure": "One C lies on a 3-fold site of N, with 3 Si at 1.73 to 1.75 Å. Of the host's other atoms, these have drawn together: Si–Si from 3.05 to 2.53 Å, Si–Si from 3.05 to 2.52 Å and Si–Si from 2.91 to 2.41 Å.", "energy_eV": {"HSE06": 150.588}, "of_which_Kumagai_Oba_correction_eV": 1.778}], "search": {"charges_tried": [-3, -2, -1, 0, 1, 2, 3], "r2SCAN_relaxations_in_the_small_cell": 445, "r2SCAN_relaxations_in_the_main_cell": 30, "HSE06_relaxations": 17}, "host_crystal": {"lattice": "relaxed in r²SCAN", "primitive_cell_Å": ["0.0000 0.0000 -2.9056", "3.8027 -6.5865 0.0000", "-7.6055 0.0000 0.0000"], "atoms_Å": ["Si -4.0126 -3.9121 -2.1792", "Si 0.2099 -2.6744 -0.7264", "Si 1.3817 -5.4311 -0.7264", "Si -5.1844 -1.1554 -2.1792", "Si -2.2112 -1.5190 -2.1792", "Si -1.5916 -5.0676 -0.7264", "N -3.8027 -2.1955 -2.1792", "N 0.0000 -4.3910 -0.7264", "N -2.4278 -4.6168 -2.1792", "N -1.3750 -1.9697 -0.7264", "N -4.8211 -4.4109 -0.7264", "N 1.0184 -2.1756 -2.1792", "N 1.4094 -6.3806 -2.1792", "N -5.2121 -0.2059 -0.7264"], "static_permittivity_in_r2SCAN_xx_yy_zz": [7.7, 7.7, 7.7], "supercells": {"small": {"atoms": 84, "nearest_image_Å": 9.6}, "main": {"atoms": 168, "nearest_image_Å": 13.2, "matrix": [[0, 2, 1], [0, 1, -1], [-4, -1, 0]], "k_point": [0.105, -0.188, -0.292]}, "large": {"atoms": 336, "nearest_image_Å": 16.3}}}, "run_times": ["search of many r²SCAN relaxations, four at a time, in the small cell, 7 runs (84 atoms): 413 to 1,267 s each on 16 vCPUs (AMD EPYC).", "r²SCAN relaxation, in the main cell, 31 runs: 43 to 149 s each on 8 vCPUs (AMD EPYC).", "HSE06 band edges, in the primitive cell (14 atoms): 13 s on 32 vCPUs (AMD EPYC).", "r²SCAN band edges, in the primitive cell, 2 runs (14 atoms): 4 to 16 s each on 32 vCPUs (AMD EPYC).", "HSE06 relaxation, in the main cell, 18 runs: 5 to 14 s each on one H100.", "r²SCAN relaxation, in the large cell: 35 s on 32 vCPUs (AMD EPYC).", "r²SCAN relaxation, in the large cell, 5 runs: 5 to 8 s each on one H100.", "PBE0 relaxation, in the main cell, 6 runs: 5 to 8 s each on one H100.", "PBE0 band edges, in the primitive cell (14 atoms): 11 s on 32 vCPUs (AMD EPYC)."]}